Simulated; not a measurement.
{"formula": "SmNbO4", "space_group": "C2/c", "property": "relaxed structure and ground state", "method": {"name": "B3LYP", "program": "our DFT code", "in_general": "The crystal is relaxed with density functional theory in our DFT code, a plane-wave PAW code, using B3LYP, a hybrid functional that was fitted to molecules, with a fifth of exact exchange, with spin. DFT starts from a learned potential's guess (PET-MAD or PET-OMat) where that lies near the starting structure, and from the starting structure too where the guess goes far. A few collinear magnetic orders are tried wherever a moment survives, and the relaxation keeps the starting symmetry unless such an order lowers it. All this is at 0 K, for perfectly ordered crystals, without zero-point energy, spin–orbit coupling, a Hubbard U or long-range dispersion forces. Here r²SCAN relaxes each crystal first and searches its magnetic orders. B3LYP then relaxes it again on a coarser k-mesh, and its energy is corrected to the usual mesh by the change that r²SCAN shows between the two. In HSE06, where we tested it, that leaves an error of about 2 meV per atom in an insulator, and up to 20 in a metal. Where both functionals give a crystal no moments and a gap of over 0.15 eV, and r²SCAN shows that the coarser mesh displaces its structure, that is corrected in the same way.", "caveats": ["Holding 4f in the core can leave false steps in formation energy against La and Lu, which keep it in the valence. We haven't measured them in B3LYP. A frozen 4f shell overstates the lanthanides' contraction. In our r²SCAN tests against measured cells, insulators' volumes were typically 2% too large with Pr or Nd and 1 to 2% too small with Dy to Tm, against 0.5% too large with Y, La or Lu.", "Our PAW files hold the 4f electrons of Sm in the core, as those of a trivalent ion, so its 4f moments and levels are left out unless a method treats that shell by name."]}, "notes": ["Sm is calculated as trivalent, with its 4f electrons held in the core, so their moment and levels are left out. Its PAW file is pslibrary's, regenerated by Quantum ESPRESSO 7.5's atomic code with an added f projector that was set by agreement with VASP.", "Holding 4f in the core can leave false steps in formation energy against La and Lu, which keep it in the valence. We haven't measured them in B3LYP. A frozen 4f shell overstates the lanthanides' contraction. In our r²SCAN tests against measured cells, insulators' volumes were typically 2% too large with Pr or Nd and 1 to 2% too small with Dy to Tm, against 0.5% too large with Y, La or Lu."], "values": {"volume_Å3_per_atom": 13.47, "density_g_per_cm3": 6.31, "formation_energy_eV_per_atom": -3.46, "band_gap_eV": 5.91, "least_direct_gap_eV": 5.98, "magnetic_order_without_4f_moments": "none"}, "structure": {"cell": {"a": 7.51, "b": 11.4, "c": 5.314, "beta": 134.72}, "sites": [["Sm", "4e", 0, 0.1252, 0.25], ["Nb", "4e", 0, 0.6234, 0.25], ["O", "8f", 0.163, 0.2893, 0.6642], ["O", "8f", 0.2491, 0.4617, 0.1657]], "relaxed_in": "B3LYP", "starting_structure": "a calculated one from the Materials Project", "before_relaxation": {"space_group": "C2/c", "cell": {"a": 7.21, "b": 11.226, "c": 5.167, "beta": 131.41}, "sites": [["Sm", "4e", 0, 0.1289, 0.25], ["Nb", "4e", 0, 0.606, 0.25], ["O", "8f", 0.1562, 0.2908, 0.6606], ["O", "8f", 0.2443, 0.4679, 0.1991]]}}, "notes_on_the_results": {"notes": ["Relaxed SmNbO₄: space group C2/c, which is within 0.1 Å of space group I4_1/a, 12 atoms in the primitive cell, 13.47 Å³ per atom, 6.31 g/cm³", "Neighbours: Sm has 8 O (4 at 2.44 and 4 at 2.46 Å) [SmO₈ triangular dodecahedron]. Nb has 4 O at 1.87 Å [NbO₄ tetrahedron, angles 106 to 118°]. O1 has 1 Nb at 1.87 Å and 2 Sm at 2.44 and 2.46 Å. O2 has 1 Nb at 1.87 Å and 2 Sm at 2.44 and 2.46 Å. The shortest Sm–Nb distance is 3.75 Å, Nb–Nb 3.87 Å and Sm–Sm 3.90 Å.", "Formation energy: −3.460 eV per atom, from rhombohedral Sm (space group R-3m), bcc Nb (space group Im-3m) and O₂ molecules.", "Magnetism: no moments. Sm's 4f moment is left out, since its 4f electrons are held in the core.", "r²SCAN had relaxed the crystal to 12.94 Å³ per atom.", "Band gap (B3LYP): 5.91 eV, indirect, from the zone-boundary point k = (0, 1, 0) to a point near k = (0.86, 0.8, −0.43). The least direct gap is 5.98 eV, at the zone-boundary point k = (0, 1, 0). On this structure r²SCAN's gap is 4.51 eV, and its least direct gap is 4.57 eV. Here k is in the reciprocal axes of the conventional cell."]}, "run_times": {"this_calculation": ["The learned potential PET-OMat, first guess at the structure, which DFT may not use (12 atoms): 9 s on 4 vCPUs (AMD EPYC).", "Our DFT code, r²SCAN single point, 4 runs (12 atoms): from 3 s (3×3×3 k-mesh) to 9 s (245 k-points) on 4 vCPUs (AMD EPYC), summing to 26 s.", "Our DFT code, r²SCAN relaxation (12 atoms, 60 k-points, 7 steps): 9 s on 4 vCPUs (AMD EPYC).", "Our DFT code, B3LYP relaxation (12 atoms, 3×3×3 k-mesh, 11 steps): 2.9 min on 16 vCPUs (AMD EPYC).", "Our DFT code, r²SCAN single point with band energies (12 atoms, 60 k-points, bands at 125 k-points): 6 s on 16 vCPUs (AMD EPYC).", "Our DFT code, r²SCAN single point with band energies, 2 runs (12 atoms, 60 k-points): 6 s (bands at 53 k-points) and 6 s (bands at 30 k-points) on 4 vCPUs (AMD EPYC).", "Our DFT code, B3LYP single point with band energies (12 atoms, 32 k-points, bands at 4 k-points): 29 s on 16 vCPUs (AMD EPYC).", "Together these used 60 vCPU-minutes."]}}